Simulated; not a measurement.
{"formula": "FeGe2", "space_group": "I4/mcm", "property": "relaxed structure and ground state", "method": {"name": "HSEsol", "program": "dft", "in_general": "The crystal is relaxed with density functional theory in a plane-wave PAW code, using HSEsol, a hybrid of PBEsol with a quarter of exact exchange at short range, with spin. DFT starts from a learned potential's guess (PET-MAD or PET-OMat) where that lies near the starting structure, and from the starting structure too where the guess goes far. A few collinear magnetic orders are tried wherever a moment survives, and the relaxation keeps the starting symmetry unless such an order lowers it. All this is at 0 K, for perfectly ordered crystals, without zero-point energy, spin–orbit coupling, a Hubbard U or long-range dispersion forces. Here r²SCAN relaxes each crystal first and searches its magnetic orders. HSEsol then relaxes it again on a coarser k-mesh, and its energy is corrected to the usual mesh by the change that r²SCAN shows between the two. In HSE06, where we tested it, that leaves an error of about 2 meV per atom in an insulator, and up to 20 in a metal. Where both functionals give a crystal no moments and a gap of over 0.15 eV, and r²SCAN shows that the coarser mesh displaces its structure, that is corrected in the same way.", "caveats": ["In a magnetic alloy or element, HSEsol has several states of the d orbitals, and one of lower symmetry may lie below this one. In our tests in HSE06 one did in four of eight such metals, by 0.04 to 0.21 eV per atom. Opposed spins can themselves lower the symmetry and reach such a state, so the difference between the two orders may be off by as much.", "HSEsol keeps HSE06's screening length, which HSE06's authors chose partly by its agreement with 13 solids' measured band gaps."]}, "notes": ["In a magnetic alloy or element, HSEsol has several states of the d orbitals, and one of lower symmetry may lie below this one. In our tests in HSE06 one did in four of eight such metals, by 0.04 to 0.21 eV per atom. Opposed spins can themselves lower the symmetry and reach such a state, so the difference between the two orders may be off by as much.", "HSEsol began from r²SCAN's result, and ran on a coarser k-mesh. Its energy is corrected to the usual mesh by the change that r²SCAN shows between the two, which in a metal leaves it uncertain by 5 to 20 meV per atom."], "values": {"volume_Å3_per_atom": 14.26, "density_g_per_cm3": 7.8, "formation_energy_eV_per_atom": 0.04, "band_gap_eV": 0.0, "magnetic_order": "antiferromagnetic", "net_spin_moment_μB_per_formula_unit": 0.0, "largest_atomic_spin_moment_μB": 2.53}, "structure": {"cell": {"a": 5.913, "c": 4.895}, "sites": [["Fe", "4a", 0, 0, 0.25], ["Ge", "8h", 0.1544, 0.6544, 0]], "relaxed_in": "HSEsol", "starting_structure": "a calculated one from the Materials Project", "before_relaxation": {"space_group": "I4/mcm", "cell": {"a": 5.919, "c": 4.903}, "sites": [["Fe", "4a", 0, 0, 0.25], ["Ge", "8h", 0.1549, 0.6549, 0]]}}, "notes_on_the_results": {"notes": ["Relaxed FeGe₂: space group I4/mcm, 6 atoms in the primitive cell, 14.26 Å³ per atom, 7.80 g/cm³", "Neighbours: Fe has 2 Fe at 2.45 Å and 8 Ge at 2.55 Å. Ge has 4 Fe at 2.55 Å and 7 Ge (1 at 2.58, 2 at 2.92 and 4 at 3.05 Å).", "Formation energy: 0.040 eV per atom, from ferromagnetic bcc Fe (space group Im-3m) and Ge (space group Fd-3m).", "Magnetism: antiferromagnetic, with no net moment. Spins are parallel out to 2.45 Å, and opposed in all of the Fe–Fe pairs at 4.18 Å and in all at 4.85 Å. The spins form alternating (100) layers, 3.0 Å apart. The moments within atomic spheres, whose radii are about 0.4 of each atom's shortest bond and so grow with it, are Fe ±2.53 μB. r²SCAN searched the magnetic orders from 16 collinear starts, and its best with opposed spins was then relaxed in HSEsol, as were parallel spins. In HSEsol it lies 84 meV per Fe below them, give or take 60 on these k-meshes. In r²SCAN itself, the best order with opposed spins lies 68 meV per Fe below parallel spins.", "r²SCAN had relaxed the crystal to 14.32 Å³ per atom.", "Band gap (HSEsol): none, so it is a metal."]}, "run_times": {"this_calculation": ["r²SCAN single point, 21 runs: from 4 s (6 atoms, 5×5×5 k-mesh, spin-polarised) to 19 s (24 atoms, 128 k-points, spin-polarised, light settings) on 4 vCPUs, summing to 3.4 min.", "r²SCAN single point, 5 runs (spin-polarised): from 6 s (12 atoms, 490 k-points) to 15 s (24 atoms, 108 k-points, light settings) on 16 vCPUs, summing to 55 s.", "r²SCAN relaxation, 2 runs (spin-polarised, 6 steps): 16 s (6 atoms, 8×8×8 k-mesh) and 19 s (24 atoms, 128 k-points) on 16 vCPUs (AMD EPYC).", "r²SCAN relaxation, 2 runs (12 atoms, 250 k-points, spin-polarised): 14 s (5 steps) and 27 s (8 steps) on 4 vCPUs (AMD EPYC).", "HSEsol single point, 6 runs (spin-polarised): from 60 s (6 atoms, 6×6×6 k-mesh) to 4.2 min (12 atoms, 108 k-points) on 16 vCPUs, summing to 11 min.", "HSEsol relaxation, 2 runs (spin-polarised, 4 steps): 3.0 min (6 atoms, 6×6×6 k-mesh) and 5.8 min (12 atoms, 108 k-points) on 16 vCPUs (AMD EPYC).", "Together these used 6.1 vCPU-hours."]}}